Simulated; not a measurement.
{"formula": "Ba4AsPO", "space_group": "Cmcm", "property": "lattice thermal conductivity", "of": {"temperature_K": 300}, "method": {"name": "harmonic phonons by finite displacements in r²SCAN+rVV10", "program": "Our DFT code for the forces and phonopy 4.13 for the interpolation, with our own scripts for the force constants and sums", "known_error": "In our tests of r²SCAN, 11 of 136 crystals with a measured structure had an imaginary mode, and in 7 crystals whose lowest mode was at 20i to 73i cm⁻¹, VASP's lay within 9 cm⁻¹ of it."}, "caution": "Some of these results are doubtful; see the notes after them.", "values": {"conductivity_W_per_m_K": null}, "structure": {"cell": {"a": 7.232, "b": 17.072, "c": 7.236}, "sites": [["Ba", "4c", 0, 0.0708, 0.25], ["Ba", "4c", 0, 0.4232, 0.25], ["Ba", "8d", 0.25, 0.25, 0], ["As", "4c", 0, 0.6135, 0.25], ["P", "4c", 0, 0.8847, 0.25], ["O", "4c", 0, 0.2551, 0.25]], "relaxed_in": "r²SCAN+rVV10", "starting_structure": "a calculated one from the Alexandria database"}, "ground_state": {"method": "r²SCAN+rVV10", "program": "our DFT code", "energy_above_hull_meV_per_atom": 8, "magnetic_order": "none"}, "notes_on_the_results": {"notes": ["No conductivity was calculated, since the Boltzmann equation needs every phonon to be real.", "There are imaginary modes at 6 of the 6 wavevectors that were calculated. The lowest calculated mode is 81i cm⁻¹ at Γ. It has 78% of its kinetic energy on O and 19% on Ba, and moves the atoms mostly along b. O moves furthest. So the crystal would distort at 0 K, unless zero-point motion prevents it. Heat can make such a structure stable, which harmonic phonons can't show.", "The remaining notes are on the crystal's structure and ground state.", "At its size, the gap in r²SCAN+rVV10 is typically 20 to 40% too narrow, by our tests, and can be under half the real one."]}, "run_times": {"this_property": ["Our DFT code, r²SCAN+rVV10 single point (14 atoms, 96 k-points): 27 s on 4 vCPUs (AMD EPYC).", "Our DFT code, r²SCAN+rVV10 single point, 62 runs: from 18 s (14 atoms, 96 k-points) to 64 s (28 atoms, 48 k-points) on 16 vCPUs (AMD EPYC), summing to 40 min.", "Our DFT code, r²SCAN DFPT permittivity and Born charges with their ground state (14 atoms, 75 k-points, further k-points of its own for the field's response): 94 s on 16 vCPUs (AMD EPYC).", "phonopy, phonon spectrum and thermal properties from given force constants (14 atoms): 8 s on 4 vCPUs (Intel Xeon).", "phonopy, phonon density of states from given force constants (14 atoms): 4 s on 4 vCPUs (Intel Xeon).", "Together these used 11 vCPU-hours."]}}